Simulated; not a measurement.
{"formula": "NaSH", "space_group": "P2_1/m", "property": "Seebeck coefficient against doping and temperature", "of": {"carriers": "holes"}, "method": {"name": "Boltzmann equation at a constant relaxation time, on HSE06's bands with spin–orbit coupling, as our own script fitted them to its levels and r²SCAN's", "program": "The DFT code and BoltzTraP2 26.3.1", "known_error": "In our only tests with gaps over 1 eV in r²SCAN, on three oxides and TiCoSb, whose gaps reach 2.2 eV, it fell short of all 14 measured coefficients, typically by a third."}, "notes": ["BoltzTraP2 interpolated the bands from 492 k-points that symmetry leaves distinct, and misses further points near the edges by about 1 meV.", "Each mass is that of one parabolic band with as many holes and the same conductivity or Seebeck coefficient.", "The values without an axis are for grains of all orientations side by side. In so low a symmetry the axes are the conductivity's principal ones, which are found anew at each doping and temperature.", "While one sign of carrier conducts, the coefficient depends on how the relaxation time changes with energy, and not on its length. The second set of values has scattering in proportion to the density of states, which in doped crystals missed measurements by more, nearly always falling short, and sometimes had the wrong sign.", "Doping only moves the Fermi level in the static crystal's bands, which is crude at 10²¹ per cm³. Phonon drag and polarons are left out, and whether the crystal can be so doped or so heated isn't calculated.", "The remaining notes are on the crystal's structure and ground state.", "The gap in r²SCAN is typically 20 to 30% too narrow, by our tests."], "caution": "Some of these results are doubtful; see the notes after them.", "values": {"net_doping_per_cm3": [1e+18, 1e+19, 1e+20, 1e+21], "seebeck_coefficient_microvolt_per_K": {"300 K": [670, 472, 283, 125], "600 K": [773, 575, 378, 190], "900 K": [818, 620, 422, 227]}, "seebeck_coefficient_with_scattering_by_density_of_states_microvolt_per_K": {"300 K": [549, 353, 181, 76], "600 K": [694, 497, 304, 143], "900 K": [764, 566, 370, 187]}, "seebeck_coefficient_by_axis_microvolt_per_K": {"best conducting": {"300 K": [646, 449, 261, 112], "600 K": [755, 557, 360, 176], "900 K": [804, 606, 408, 216]}, "second": {"300 K": [698, 500, 308, 135], "600 K": [789, 590, 393, 200], "900 K": [829, 630, 432, 236]}, "third": {"300 K": [693, 495, 303, 135], "600 K": [787, 589, 392, 200], "900 K": [826, 628, 429, 232]}}, "conductivity_over_relaxation_time_1e18_per_ohm_m_s": {"300 K": [0.02, 0.2, 2.0, 19], "600 K": [0.018, 0.18, 1.8, 17], "900 K": [0.017, 0.17, 1.7, 16]}, "conductivity_over_relaxation_time_by_axis_1e18_per_ohm_m_s": {"best conducting": {"300 K": [0.032, 0.32, 3.0, 25], "600 K": [0.024, 0.24, 2.4, 22], "900 K": [0.021, 0.21, 2.1, 19]}, "second": {"300 K": [0.017, 0.17, 1.7, 19], "600 K": [0.018, 0.18, 1.8, 18], "900 K": [0.018, 0.18, 1.8, 17]}, "third": {"300 K": [0.011, 0.12, 1.2, 12], "600 K": [0.012, 0.12, 1.2, 12], "900 K": [0.012, 0.12, 1.2, 12]}}, "fermi_level_below_the_valence_band_top_eV": {"300 K": [-0.12, -0.06, 0.0, 0.09], "600 K": [-0.32, -0.2, -0.08, 0.06], "900 K": [-0.54, -0.36, -0.18, 0.02]}, "conductivity_mass_in_electron_masses": {"300 K": [1.4, 1.4, 1.4, 1.5], "600 K": [1.5, 1.6, 1.6, 1.6], "900 K": [1.7, 1.7, 1.7, 1.7]}, "seebeck_mass_in_electron_masses": {"300 K": [3.9, 3.9, 4.1, 4.7], "600 K": [4.4, 4.4, 4.4, 4.4], "900 K": [4.1, 4.1, 4.1, 4.0]}, "highest_power_factor_over_relaxation_time_1e10_W_per_m_K2_s": {"300 K": 29, "600 K": 63, "900 K": 83}, "doping_at_that_power_factor_per_cm3": {"300 K": 1e+21, "600 K": 1e+21, "900 K": 1e+21}, "seebeck_coefficient_at_that_power_factor_microvolt_per_K": {"300 K": 125, "600 K": 190, "900 K": 227}, "gap_of_these_bands_eV": 4.4}, "structure": {"cell": {"a": 3.916, "b": 4.448, "c": 5.937, "beta": 99.85}, "sites": [["Na", "2e", 0.2374, 0.25, 0.2669], ["H", "2e", 0.5482, 0.25, 0.8965], ["S", "2e", 0.244, 0.25, 0.7513]], "relaxed_in": "r²SCAN", "starting_structure": "a calculated one from the Materials Project"}, "ground_state": {"method": "r²SCAN", "program": "dft", "energy_above_hull_meV_per_atom": 0, "magnetic_order": "none"}, "notes_on_the_results": {"notes": ["The bands are r²SCAN's, corrected by a fit to HSE06's own levels at 70 k-points. Near the edges the fit misses a point that is left out of it by about 1 meV, on average.", "The bands have a gap of 4.40 eV, against a gap of 3.95 eV in r²SCAN with spin–orbit coupling.", "Within 0.3 eV of their top, the valence bands have maxima at Γ (one valley), at Γ (one valley, 0.07 eV lower) and at the zone-boundary point k = (0, 0.5, 0.5) (one valley, 0.13 eV lower). Here k is in the reciprocal axes of the conventional cell. Valleys with a barrier of under 15 meV between them count as one.", "The highest power factor is sought among the dopings of 10¹⁷ to 10²¹ per cm³ that give the coefficient the carriers' own sign, and leave the Fermi level within 0.5 eV of the gap. At 300, 600 and 900 K it is still rising at one of those limits."]}, "run_times": {"this_property": ["r²SCAN+SOC single point with band energies, 3 runs (6 atoms, 90 k-points): from 6 s (bands at 123 k-points) to 9 s (bands at 289 k-points) on 16 vCPUs (AMD EPYC), summing to 23 s.", "r²SCAN+SOC single point with band energies, 3 runs (6 atoms, 90 k-points): from 10 s (bands at 18 k-points) to 11 s (bands at 26 k-points) on 4 vCPUs (AMD EPYC), summing to 32 s.", "Gaussian-process model of a hybrid's correction to the bands, 3 runs: 1 s each on 4 vCPUs (Intel Xeon), summing to 3 s.", "HSE06+SOC single point with band energies, 2 runs (6 atoms, 60 k-points, light settings): 23 s (bands at 28 k-points) and 23 s (bands at 20 k-points) on 16 vCPUs (AMD EPYC).", "BoltzTraP2, band interpolation and Boltzmann transport (6 atoms, 6 bands, 492 irreducible k-points): 8 s on 4 vCPUs (Intel Xeon).", "BoltzTraP2, band interpolation and search for valleys (6 atoms, 6 bands, 492 irreducible k-points): 6 s on 4 vCPUs (Intel Xeon).", "Together these used 22 vCPU-minutes."]}}